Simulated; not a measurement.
{"material": "perovskite SrZrO₃ with 2 Hf for Zr in 8 formula units, with its cations in a quasi-random order, stress-free", "wanted": "its permittivity, soft modes and gap, as a capacitor's dielectric", "series": ["perovskite SrMO₃ with 2 Hf for M in 8 formula units, with its cations in a quasi-random order, stress-free: M changes", "perovskite SrZrO₃ with n times 1 Hf for Zr, with its cations in a quasi-random order, stress-free: the share changes", "perovskite SrZrO₃ with 2 M for Zr in 8 formula units, with its cations in a quasi-random order, stress-free: M changes", "perovskite AZrO₃ with 2 Hf for Zr in 8 formula units, with its cations in a quasi-random order, stress-free: A changes"], "method": "Plane-wave PAW DFT in VASP 6.6.1 (a patched build, r10 and r13), at 0 K and without spin, in a neutral periodic cell, Sr₈Zr₆Hf₂O₂₄. It has a cutoff of 600 eV, mostly the GW potentials, a correction for Pulay stress, and 8 k-points, moved a quarter of a step off Γ. Its cations' order is the one in that cell whose pair correlations are nearest to a random alloy's. The learned potential PET-MAD searched for distortions from 34 shaken starts, and PBEsol relaxed its lowest minimum. As the cell repeats, its added Hf atoms form endless rows of sites under 4 Å apart. Each functional relaxed the atoms and the lattice itself, and went on downhill wherever a vibration at Γ was unstable, alone or with a strain, whose stiffness was taken from the learned potential. So only distortions with this cell's period were tried. Force constants are by central differences: along all 117 directions in PBEsol, and along the soft and polar ones (22 in r²SCAN+rVV10 and 18 in the LDA) in the others, with PBEsol's between the rest. Optical permittivities and Born charges are by perturbation theory, which VASP doesn't have for meta-GGAs. So each permittivity that is labelled r²SCAN+rVV10 has that functional's structure and forces, but PBEsol's optical part and Born charges on that structure. For fields of 1 MV/cm, the atoms are relaxed at fixed strain under the field's forces on their zero-field Born charges, with the symmetry that the field leaves. Gaps are on a finer mesh through Γ. A hybrid's is for the r²SCAN+rVV10 structure, as PBEsol's gap there plus the hybrid's change from it on a coarse mesh. The dielectric-dependent hybrid is PBE0 with its share of exact exchange set to 1 over PBEsol's mean optical permittivity there. In PBEsol the force constants and the relaxations in a field have a real-space grid twice as fine as the structure's, since the force on Zr is sensitive to it.", "definitions": "Permittivities are relative and at fixed strain, for one domain with classical ions at 0 K, and have no part from moving walls, hopping defects or carriers. a, b and c are the conventional axes of the ideal perovskite structure, as this cell deforms them. Where it shears them, values along a, b and c are along the three perpendicular directions that lie nearest to them. A mean is a third of the trace. A numerical range is for every force constant being 0.1 eV/Å² stiffer or softer, and a permittivity is given as over a value where a direction that carries a dipole is too flat to resolve. The permittivity between two fields is the change in electric displacement over the change in field, each applied to the relaxed cell. An axis's soft mode is the lowest transverse vibration that gives at least a tenth of the ions' permittivity along it, or else the one that gives most. Where several give about a tenth, a slight change in the forces can change which that is. A negative frequency is an imaginary one. A polar distortion is one that allows a polarisation which the ions on their ideal sites wouldn't, and may be only a dopant's off-centring. Shifts are from the nearest ideal sites, less the anions' mean shift. Their polarisation has no part from the electrons, and includes that of the atoms that move around a dopant or vacancy, which isn't ferroelectricity. Space groups hold within 0.012 Å, and coordinations are Hoppe's effective ones. A cell's framework is the bonds of the cations on Zr's sites, up to 1.3 times each one's mean length. The cell counts as its phase while it keeps most of the ideal framework's bonds, gains few others, and keeps roughly its shape, so it may be tilted, distorted, or rebuilt around a dopant.", "known_errors": ["Against measurements, where the first method is judged by marks that were set beforehand. In these checks alone, a cell with any polar distortion counts as having a 1/ε of 0, since none of the measured crystals is ferroelectric.", "1/ε of zirconates, hafnates, scandates and like perovskites at room temperature, in r²SCAN+rVV10, PBEsol and the LDA: 22 values are off by a mean 10%, 13% and 11%, or with signs −2.5%, −8% and −2.3% (mark 20%). That passes.", "1/ε between undoped oxides or their axes, in r²SCAN+rVV10, PBEsol and the LDA: 20 changes are off by 23%, 24% and 26% of their mean size (mark 50%); the sign is right in 20, 20 and 20 of 20 (mark 80%). That passes. Scored again afterwards, with each polar cell's own permittivity: 20 changes are off by 24%, 26% and 26% of their mean size; the sign is right in 20, 19 and 20 of 20.", "1/ε with doping or alloying, in rutile, perovskites and MgO, where Al in rutile has only a sign, in r²SCAN+rVV10, PBEsol and the LDA: 7 changes are off by 132%, 122% and 136% of their mean size (mark 50%); the sign is right in 8, 5 and 7 of 10 (mark 80%). That misses. Scored again afterwards, with each polar cell's own permittivity: 7 changes are off by 62%, 72% and 63% of their mean size; the sign is right in 8, 6 and 7 of 10.", "The permittivity in a field has no check against measurements for such oxides.", "Undoped oxides' soft modes at room temperature, in r²SCAN+rVV10, PBEsol and the LDA: 11 values are off by a mean 17%, 27% and 15%, or with signs −14%, −27% and −9% (mark 15%). That misses.", "Undoped oxides' lattice constants at room temperature, in r²SCAN+rVV10, PBEsol and the LDA: 12 values are off by a mean 0.2%, 0.3% and 1.2%, or with signs −0.2%, −0.3% and −1.2% (mark 0.5%). That passes.", "Undoped oxides' optical permittivity, which for the first method is PBEsol's on its structure, in r²SCAN+rVV10, PBEsol and the LDA: 7 values are off by a mean 15%, 16% and 15%, or with signs 15%, 16% and 15% (mark 10%). That misses.", "Undoped oxides' gaps, mostly optical ones, in HSE06, the dielectric-dependent hybrid, r²SCAN+rVV10, PBEsol and the LDA: 18 values are off by a mean 8%, 6%, 29%, 42% and 40%, or with signs −2.6%, 3.0%, −29%, −42% and −40% (mark 10%); 11 changes are off by 38%, 20%, 38%, 48% and 43% of their mean size (mark 50%); the sign is right in 10, 11, 10, 9 and 10 of 11 (mark 80%). That passes.", "A ferroelectric cell's permittivity is that of one frozen domain. So a dopant or strain that makes it more polar can lower it here, and yet raise it at room temperature, by bringing the Curie point nearer. No such permittivity has a check against measurements.", "A finer k-mesh moved a soft mode's force constant by up to 0.1 eV/Å² in rutile, anatase and SrTiO₃, which is about 3% of a permittivity of 100, and 30% of one of 1,000. Equivalent axes can differ by as much. Four cases were repeated whole on finer meshes, which moved their gaps by under 1%.", "In the first 63 repeats in Quantum ESPRESSO, with other potentials, PBEsol's 1/ε differed by a median 3%. Soft crystals differed more: KTaO₃'s permittivity was about 330 here and 2,500 there, and BaO's 109 and 75.", "A doped cell is one arrangement, and not an average over them. So the arrangement, and the cell's shape, can decide the sign of a change, and of a trend with the share.", "The learned potential slightly favours polar forms. Of the first 135 cells that were searched again from another seed, two ended lower, by 1 and 4 meV per formula unit. "], "static_permittivity_along_a_b_c": {"r²SCAN+rVV10": [31.6, 32.0, 34.0], "PBEsol": [34.0, 34.3, 37.7], "LDA": [30.4, 30.9, 33.3]}, "mean_static_permittivity": {"r²SCAN+rVV10": 32.5, "PBEsol": 35.3, "LDA": 31.5}, "principal_static_permittivities": {"r²SCAN+rVV10": [29.9, 33.7, 34.0], "PBEsol": [32.5, 35.8, 37.7], "LDA": [29.4, 31.8, 33.3]}, "optical_permittivity_along_a_b_c": {"PBEsol on the r²SCAN+rVV10 structure": [4.62, 4.62, 4.59], "PBEsol": [4.62, 4.62, 4.59], "LDA": [4.63, 4.63, 4.59]}, "along c (the most polarisable axis in PBEsol)": {"static_permittivity's_numerical_range": {"r²SCAN+rVV10": [33.0, 35.0], "PBEsol": [36.5, 39.1], "LDA": [32.4, 34.4]}, "permittivity_between_fields_of_±1_MV_per_cm": {"r²SCAN+rVV10": 33.7, "PBEsol": 37.8, "LDA": 33.6}, "polarisation_gained_in_each_field_uC_per_cm2": {"r²SCAN+rVV10": [2.9, 2.9], "PBEsol": [3.26, 3.26], "LDA": [2.88, 2.88]}, "energy_stored_in_each_field_J_per_cm3": {"r²SCAN+rVV10": [1.44, 1.44], "PBEsol": [1.63, 1.63], "LDA": [1.45, 1.45]}}, "soft_mode_along_a_b_c_per_cm": {"r²SCAN+rVV10": [144, 144, 133], "PBEsol": [141, 141, 106], "LDA": [151, 151, 110]}, "its_share_of_the_ions'_permittivity": {"r²SCAN+rVV10": [0.13, 0.13, 0.23], "PBEsol": [0.13, 0.13, 0.15], "LDA": [0.13, 0.11, 0.13]}, "the_cell's_lowest_and_highest_optical_vibration_per_cm": {"PBEsol": [68, 786]}, "gap_eV": {"r²SCAN+rVV10": 4.37, "PBEsol": 3.83, "LDA": 3.86, "HSE06": 5.43, "dielectric-dependent hybrid": 5.88}, "dielectric-dependent_hybrid's_share_of_exact_exchange": 0.217, "space_group": {"r²SCAN+rVV10": "P2_1/m", "PBEsol": "P2_1/m", "LDA": "P2_1/m"}, "a_b_c_A": {"r²SCAN+rVV10": [4.097, 4.097, 4.088], "PBEsol": [4.088, 4.088, 4.078], "LDA": [4.055, 4.055, 4.042]}, "angles_deg": {"r²SCAN+rVV10": [90.0, 90.0, 90.4], "PBEsol": [90.0, 90.0, 90.5], "LDA": [90.0, 90.0, 90.6]}, "volume_per_formula_unit_A3": {"r²SCAN+rVV10": 68.61, "PBEsol": 68.16, "LDA": 66.45}, "mean_polar_shift_of_Zr_along_a_b_c_A": {"r²SCAN+rVV10": [0.0, 0.0, 0.0], "PBEsol": [0.0, 0.0, 0.0], "LDA": [0.0, 0.0, 0.0]}, "mean_angle_at_the_anions_that_join_octahedra_deg": {"r²SCAN+rVV10": 156.1, "PBEsol": 155.4, "LDA": 154.5}, "what_explains_them_in_r²SCAN+rVV10": {"by_element": {"Sr": {"mean_bond_A": 2.675, "shortest_bond_A": 2.503, "coordination": 7.9, "largest_shift_A": 0.18, "mean_PBEsol_born_charge_along_a_b_c_e": [2.52, 2.52, 2.46]}, "Hf": {"mean_bond_A": 2.082, "shortest_bond_A": 2.08, "coordination": 6.0, "largest_shift_A": 0.0, "mean_PBEsol_born_charge_along_a_b_c_e": [5.92, 5.81, 5.71]}, "Zr": {"mean_bond_A": 2.096, "shortest_bond_A": 2.091, "coordination": 6.0, "largest_shift_A": 0.0, "mean_PBEsol_born_charge_along_a_b_c_e": [5.87, 5.9, 5.95]}, "O": {"largest_shift_A": 0.46, "mean_PBEsol_born_charge_along_a_b_c_e": [-2.8, -2.8, -2.78]}}, "framework's_bonds": {"ideal": 48, "lost": 0, "new": 0}, "valence_edge": {"over_the_mean_potential_at_the_oxygen_cores_eV": 121.48, "elements'_shares": {"O": 0.95}}, "conduction_edge": {"over_the_mean_potential_at_the_oxygen_cores_eV": 125.85, "elements'_shares": {"Zr": 0.75, "Hf": 0.1, "Sr": 0.08, "O": 0.07}}}, "changes": {"from": "perovskite SrZrO₃, stress-free", "1000 over the mean static permittivity": {"r²SCAN+rVV10": 1.7, "PBEsol": 1.5, "LDA": 1.2, "methods_agree_on_the_sign": "yes"}, "the permittivity between fields of ±1 MV/cm along the most polarisable axis": {"r²SCAN+rVV10": -2.2, "PBEsol": -1.6, "LDA": -1.5, "methods_agree_on_the_sign": "yes"}, "the gap, in eV": {"r²SCAN+rVV10": 0.07, "PBEsol": 0.07, "LDA": 0.06, "HSE06": 0.08, "dielectric-dependent hybrid": 0.11, "methods_agree_on_the_sign": "yes"}}, "r²SCAN+rVV10_structure": {"cell_A": [[8.194, -0.027, 0.0], [-0.027, 8.193, 0.0], [0.0, 0.0, 8.177]], "fractional_positions": {"Sr": "0.9901 0.0185 0.0000; 0.0132 0.9827 0.5000; 0.9822 0.5107 0.0000; 0.0183 0.4873 0.5000; 0.4817 0.0127 0.0000; 0.5178 0.9893 0.5000; 0.4868 0.5173 0.0000; 0.5099 0.4815 0.5000", "Hf": "0.2500 0.2500 0.2500; 0.2500 0.2500 0.7500", "Zr": "0.2500 0.7500 0.2500; 0.2500 0.7500 0.7500; 0.7500 0.2500 0.2500; 0.7500 0.2500 0.7500; 0.7500 0.7500 0.2500; 0.7500 0.7500 0.7500", "O": "0.2924 0.2767 0.0000; 0.0012 0.2853 0.2135; 0.2146 0.0011 0.2131; 0.2076 0.2233 0.5000; 0.0012 0.2853 0.7865; 0.2146 0.0011 0.7869; 0.2197 0.7055 0.0000; 0.0000 0.7146 0.2910; 0.2854 0.4989 0.2869; 0.2803 0.7945 0.5000; 0.0000 0.7146 0.7090; 0.2854 0.4989 0.7131; 0.7241 0.2020 0.0000; 0.4988 0.2147 0.2865; 0.7851 0.0002 0.2912; 0.7759 0.2980 0.5000; 0.4988 0.2147 0.7135; 0.7851 0.0002 0.7088; 0.7985 0.7794 0.0000; 0.5000 0.7854 0.2090; 0.7149 0.4998 0.2088; 0.7015 0.7206 0.5000; 0.5000 0.7854 0.7910; 0.7149 0.4998 0.7912"}}, "run_times": ["a search with the learned potential PET-MAD, 3 runs (20 to 40 atoms): 61 to 101 s each on 16 vCPUs (AMD EPYC, Intel Xeon).", "PBEsol relaxation in VASP, 2 runs (40 atoms): 204 to 400 s each on 32 vCPUs (AMD EPYC).", "PBEsol forces on displaced atoms in VASP, 10 runs (40 atoms): 1,683 to 3,317 s each on 32 vCPUs (AMD EPYC, Intel Xeon).", "r²SCAN+rVV10 relaxation in VASP (40 atoms): 1,482 s on 32 vCPUs (AMD EPYC).", "PBEsol permittivity and Born charges by perturbation theory in VASP, 2 runs (40 atoms): 1,525 to 1,763 s each on 32 vCPUs (AMD EPYC).", "r²SCAN+rVV10 forces on displaced atoms in VASP, 7 runs (40 atoms): 771 to 1,545 s each on 32 vCPUs (AMD EPYC).", "LDA relaxation in VASP (40 atoms): 1,221 s on 32 vCPUs (Intel Xeon).", "LDA forces on displaced atoms in VASP, 2 runs (40 atoms): 230 to 1,215 s each on 32 vCPUs (Intel Xeon).", "r²SCAN+rVV10 relaxation under constant forces in VASP (40 atoms): 1,162 s on 32 vCPUs (Intel Xeon).", "r²SCAN+rVV10 levels on a fine mesh in VASP (40 atoms): 783 s on 32 vCPUs (AMD EPYC).", "PBEsol relaxation under constant forces in VASP (40 atoms): 493 s on 32 vCPUs (AMD EPYC).", "PBEsol levels on a fine mesh in VASP, 2 runs (40 atoms): 836 to 1,218 s each on 32 vCPUs (AMD EPYC, Intel Xeon).", "LDA permittivity and Born charges by perturbation theory in VASP (40 atoms): 1,331 s on 32 vCPUs (AMD EPYC).", "LDA relaxation under constant forces in VASP (40 atoms): 279 s on 32 vCPUs (AMD EPYC).", "LDA levels on a fine mesh in VASP (40 atoms): 409 s on 32 vCPUs (Intel Xeon).", "HSE06 single point in VASP, 3 runs (20 to 40 atoms): 479 to 1,298 s each on 32 vCPUs (AMD EPYC, Intel Xeon).", "dielectric-dependent hybrid single point in VASP (40 atoms): 1,170 s on 32 vCPUs (AMD EPYC).", "PBEsol relaxation in VASP, 4 runs (20 atoms): 110 to 218 s each on 16 vCPUs (AMD EPYC, Intel Xeon).", "PBEsol forces on displaced atoms in VASP, 4 runs (20 atoms): 451 to 791 s each on 16 vCPUs (AMD EPYC, Intel Xeon).", "r²SCAN+rVV10 relaxation in VASP, 2 runs (20 atoms): 877 to 967 s each on 16 vCPUs (AMD EPYC).", "PBEsol permittivity and Born charges by perturbation theory in VASP, 2 runs (20 atoms): 544 to 721 s each on 16 vCPUs (AMD EPYC).", "r²SCAN+rVV10 forces on displaced atoms in VASP, 4 runs (20 atoms): 690 to 811 s each on 16 vCPUs (AMD EPYC, Intel Xeon).", "LDA relaxation in VASP, 2 runs (20 atoms): 265 to 301 s each on 16 vCPUs (AMD EPYC).", "LDA forces on displaced atoms in VASP, 5 runs (20 atoms): 120 to 689 s each on 16 vCPUs (AMD EPYC).", "PBEsol levels on a fine mesh in VASP, 2 runs (20 atoms): 223 to 229 s each on 16 vCPUs (AMD EPYC)."]}